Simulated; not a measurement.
{"formula": "Zr2Ag2In", "space_group": "Cmmm", "property": "relaxed structure and formation energy", "method": {"name": "r²SCAN", "program": "dft", "known_error": "On alloys and other crystals with few anions or none in our tests, it missed measured formation enthalpies by 0.05 eV per atom and volumes by 1.5% on average. Its competing phases and elements may have used any of our builds. Put on one zero, their energies agreed within 0.13 meV per atom in nine of ten, but about one magnetic run in fifty ended in another state."}, "notes": ["A learned potential took the relaxation's first steps, and DFT finished it. No distortion of lower symmetry was looked for, except any that an order of spins or orbitals brings, so the crystal may be unstable against one.", "The hull is built from a list of measured and predicted phases of these elements, in the same method. Most of those were relaxed by a learned potential and then loosely by DFT, which in a few left the potential's cell as it was.", "In our tests the cohesive energies of 22 transition metals missed by 0.4 eV per atom on average, and a compound carries its elements' errors in proportion.", "The states at the Fermi level are averaged over about 0.1 eV.", "The formation energy is relative to ω-Zr (lower in r²SCAN than its usual form), fcc Ag and tetragonal In.", "Our list of phases has no other structure of this formula, so none was compared."], "caution": "Some of these results are doubtful; see the notes after them.", "structure": {"cell": {"a": 4.653, "b": 14.327, "c": 3.004}, "sites": [["Zr", "4i", 0, 0.1136, 0], ["Ag", "4j", 0, 0.3002, 0.5], ["In", "2c", 0.5, 0, 0.5]], "relaxed_in": "r²SCAN", "before_relaxation": {"source": "a calculated one from the Alexandria database", "space_group": "Cmmm", "cell": {"a": 4.696, "b": 14.422, "c": 3.009}, "sites": [["Zr", "4i", 0, 0.1135, 0], ["Ag", "4j", 0, 0.3004, 0.5], ["In", "2c", 0.5, 0, 0.5]]}}, "values": {"formation_energy_eV_per_atom": -0.185, "energy_above_hull_meV_per_atom": 38, "cohesive_energy_eV_per_atom": 4.09, "band_gap_eV": 0.0, "states_at_fermi_level_per_eV_per_atom": 0.76, "unenhanced_sommerfeld_coefficient_mJ_per_K2_per_mol_of_atoms": 1.8, "density_g_per_cm3": 8.51, "volume_Å3_per_atom": 20.03, "magnetic_order": "none", "list_of_orders": [{"order": "parallel spins", "energy_meV_per_magnetic_atom": -0.8}, {"order": "no moments", "energy_meV_per_magnetic_atom": 0}], "dimensions_of_bonding": 3, "is_polar": false, "nearest_neighbours_Å": {"Ag–Ag": 2.74, "Ag–In": 2.86, "Zr–Zr": 3.0}, "neighbours": {"Zr": "3 Zr (2 at 3.00 and 1 at 3.26 Å), 6 Ag (4 at 3.03 and 2 at 3.07 Å) and 4 In at 3.21 Å", "Ag": "4 Ag (2 at 2.74 and 2 at 3.00 Å), 1 In at 2.86 Å and 6 Zr (4 at 3.03 and 2 at 3.07 Å)", "In": "2 Ag at 2.86 Å, 2 In at 3.00 Å and 8 Zr at 3.21 Å [cuboctahedron]"}, "lowest_mixture_of_other_formulas": [{"formula": "ZrAg", "space_group": "P4/nmm", "share_of_atoms": 0.4, "formation_energy_eV_per_atom": -0.123, "structure_is_from": "the Materials Project"}, {"formula": "ZrIn", "space_group": "P4/mmm", "share_of_atoms": 0.4, "formation_energy_eV_per_atom": -0.434, "structure_is_from": "the Materials Project"}, {"formula": "Ag", "share_of_atoms": 0.2}], "energy_above_that_mixture_meV_per_atom": 38}, "notes_on_the_results": {"notes": ["This is the lowest state found from seven collinear starts. The list's distances and energies, per Zr, are from rougher runs with fewer k-points, on the structure relaxed from parallel spins. The differences below zero are too small for those runs to tell, and the lowest had no final run."]}, "run_times": {"relaxation_and_ground_state": ["The learned potential PET-MAD, first guess at the structure, which DFT may not use (5 atoms): 12 s on 4 vCPUs (Intel Xeon).", "r²SCAN single point, 14 runs: from 5 s (5 atoms, 384 k-points, light settings) to 71 s (10 atoms, 162 k-points, spin-polarised, light settings) on 4 vCPUs, summing to 4.1 min.", "r²SCAN single point, 4 runs (10 atoms, spin-polarised, light settings): from 7 s to 13 s (both of those: 168 k-points) on 16 vCPUs (Intel Xeon), summing to 37 s.", "r²SCAN relaxation, 3 runs (5 atoms, 5 steps): from 9 s (384 k-points, spin-polarised) to 10 s (864 k-points) on 16 vCPUs (Intel Xeon), summing to 29 s.", "r²SCAN single point with band energies (5 atoms, 432 k-points, bands at 359 k-points): 10 s on 4 vCPUs (AMD EPYC).", "Together these used 35 vCPU-minutes."]}}